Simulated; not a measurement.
{"formula": "La9In2Al", "space_group": "P4/mmm", "property": "electric field gradients and quadrupole couplings", "method": {"name": "r²SCAN", "program": "dft", "known_error": "In our tests on 74 crystals, none a known magnet or with a U, 83 quadrupole couplings lay typically 10% from the measured ones, but small ones can be far off, and in four salts with nearly degenerate d orbitals Fe's Mössbauer splittings were mostly 1.6 to 3 times too large."}, "notes": ["The gradients are for atoms at rest. Vzz is the tensor's principal value of largest size. A coupling is the size of eQVzz/h, for the isotope's tabulated quadrupole moment Q (Stone, IAEA, INDC(NDS)-0833, 2021). A site's number counts its element's sites in the structure's order.", "Spin–orbit coupling is left out, which can move the gradients at and beside In. In our tests it moved some heavy elements' by next to nothing, and Bi's in Bi₂Se₃ by over half.", "The gradients are those of the magnetic state, whose order, uneven filling of the orbitals or slight distortion can give a site a gradient or an asymmetry that the structure's symmetry forbids. Where it makes a site's atoms differ, the largest is given. An NQR line leaves out the hyperfine field of that order, which would split it."], "caution": "Some of these results are doubtful; see the notes after them.", "values": {"sites": {"La1": {"Vzz_1e21_V_per_m2": 15.3, "asymmetry": 0.0, "isotope": "139La", "quadrupole_coupling_size_MHz": 76.2, "highest_NQR_line_MHz": 16.3}, "La2": {"Vzz_1e21_V_per_m2": 14.9, "asymmetry": 0.09, "isotope": "139La", "quadrupole_coupling_size_MHz": 74.1, "highest_NQR_line_MHz": 15.9}, "La3": {"Vzz_1e21_V_per_m2": 15.8, "asymmetry": 0.0, "isotope": "139La", "quadrupole_coupling_size_MHz": 78.7, "highest_NQR_line_MHz": 16.9}, "La4": {"Vzz_1e21_V_per_m2": 15.8, "asymmetry": 0.03, "isotope": "139La", "quadrupole_coupling_size_MHz": 78.5, "highest_NQR_line_MHz": 16.8}, "In": {"Vzz_1e21_V_per_m2": 0.83, "asymmetry": 0.0, "isotope": "115In", "quadrupole_coupling_size_MHz": 15.5, "highest_NQR_line_MHz": 2.58}, "Al": {"Vzz_1e21_V_per_m2": -0.27, "asymmetry": 0.0, "Vzz_axis": "along c", "isotope": "27Al", "quadrupole_coupling_size_MHz": 0.941, "highest_NQR_line_MHz": 0.282}}}, "structure": {"cell": {"a": 5.046, "c": 15.173}, "sites": [["La", "1a", 0, 0, 0], ["La", "2e", 0, 0.5, 0.5], ["La", "2g", 0, 0, 0.3302], ["La", "4i", 0, 0.5, 0.1619], ["In", "2h", 0.5, 0.5, 0.3321], ["Al", "1c", 0.5, 0.5, 0]], "relaxed_in": "r²SCAN", "starting_structure": "a calculated one from the Alexandria database"}, "ground_state": {"method": "r²SCAN", "program": "dft", "energy_above_hull_meV_per_atom": 17, "magnetic_order": "ferromagnetic", "kind_of_order_is_decided_in_this_method": false}, "notes_on_the_results": {"notes": ["By Löwdin's projections, Al's p orbital along the axis of Vzz holds 0.78 electrons, and the two across it 0.76 each on average. These counts move charge from anions to cations, so they compare only between sites with like neighbours, and to about 0.03 electron. In our tests an imbalance of under 0.2 electron followed the gradient poorly.", "At La1, La2, La3, La4 and In, a coarser mesh of k-points may change the gradient by up to a quarter, or by 0.04 × 10²¹ V/m² where it is small.", "The remaining notes are on the crystal's structure and ground state.", "The magnetic order is undecided, since the lowest states are too close to rank with confidence. DFT often gives a metal weak moments that the real one lacks, so this one's may not be real."]}, "run_times": {"this_property": ["r²SCAN single point with electric field gradients, 2 runs (12 atoms, spin-polarised): 46 s (256 k-points) and 61 s (486 k-points) on 16 vCPUs (AMD EPYC).", "r²SCAN single point (12 atoms, 256 k-points, spin-polarised): 56 s on 16 vCPUs (AMD EPYC).", "Together these used 43 vCPU-minutes."]}}